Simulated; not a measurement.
{"formula": "Sr9Cu2Zn4O14", "space_group": "C2/m", "property": "dielectric response", "method": {"name": "r²SCAN perturbation theory, at 0 K", "program": "dft", "known_error": "In our tests against measurements, in r²SCAN, electronic permittivities under 5, in transition metals' compounds, were typically 10% off (4 crystals), and static ones under 20 were 4% off (85, mostly measured at room temperature)."}, "notes": ["Our six compounds of Cu had electronic permittivities 15 to 38% too high.", "The indices and the reflectance, at normal incidence, hold well below the gap and above the vibrations, and the polarisability is by Clausius and Mossotti's relation. A single permittivity is a mean over directions, and the single index and the reflectance follow from the mean electronic permittivity. The principal indices are listed lowest first, and the birefringence is their spread.", "Tensors have x along a and y in the plane of a and b, and a Born tensor is that of the atom at its site's listed position, with a row for each direction of the field. An element's sites are numbered in the structure's order.", "The listed frequencies are harmonic, at Γ and transverse, with each degenerate set given once. Stability away from Γ wasn't calculated.", "The remaining notes are on the crystal's structure and ground state.", "r²SCAN binds monovalent Cu in oxides too weakly against divalent Cu and the metal, by about 0.1 eV for each Cu atom in our test against measurement. So it makes Cu₂O unstable against CuO and Cu, though the real one is stable.", "r²SCAN puts Cu's and Ag's filled d levels too high, so such a compound's gap is typically 0.8 to 1.5 eV too narrow, and can close."], "values": {"static_permittivity": 12.5, "electronic_permittivity": 3.92, "ionic_permittivity": 8.6, "refractive_index": 1.98, "principal_refractive_indices": [1.959, 1.964, 2.015], "birefringence": 0.056, "reflectance_below_the_gap": 0.108, "electronic_polarisability_Å3_per_formula_unit": 52.5, "static_permittivity_tensor": [[12.0, 0, 0.3], [0, 12.4, 0], [0.3, 0, 13.1]], "electronic_permittivity_tensor": [[3.85, 0, -0.01], [0, 4.06, 0], [-0.01, 0, 3.85]], "born_charges_e": [{"site": "Sr1", "mean": 2.53, "tensor": [[2.6, 0, -0.17], [0, 2.38, 0], [-0.01, 0, 2.61]]}, {"site": "Sr2", "mean": 2.48, "tensor": [[2.79, 0, 0.2], [0, 2.35, 0], [0.13, 0, 2.31]]}, {"site": "Sr3", "mean": 2.46, "tensor": [[2.41, 0, -0.01], [0, 2.46, 0], [-0.02, 0, 2.52]]}, {"site": "Sr4", "mean": 2.43, "tensor": [[2.39, 0, -0.01], [0, 2.36, 0], [0.03, 0, 2.53]]}, {"site": "Sr5", "mean": 2.49, "tensor": [[2.53, 0, -0.01], [0, 2.4, 0], [-0.05, 0, 2.53]]}, {"site": "Cu", "mean": 0.26, "tensor": [[1.46, 0, 0.32], [0, -0.36, 0], [0.29, 0, -0.32]]}, {"site": "Zn1", "mean": 1.98, "tensor": [[1.91, 0, -0.02], [0, 2.28, 0], [-0.04, 0, 1.76]]}, {"site": "Zn2", "mean": 1.93, "tensor": [[1.5, 0, 0.03], [0, 2.35, 0], [-0.03, 0, 1.94]]}, {"site": "O1", "mean": -2.23, "tensor": [[-2.05, 0, 0.21], [0, -2.63, 0], [0.18, 0, -2.01]]}, {"site": "O2", "mean": -2.29, "tensor": [[-2.2, 0, -0.04], [0, -2.59, 0], [-0.05, 0, -2.08]]}, {"site": "O3", "mean": -2.32, "tensor": [[-2.61, 0, -0.1], [0, -2.18, 0], [-0.07, 0, -2.16]]}, {"site": "O4", "mean": -2.3, "tensor": [[-2.43, 0, -0.03], [0, -2.2, 0], [-0.08, 0, -2.26]]}, {"site": "O5", "mean": -1.97, "tensor": [[-2.51, 0, -0.14], [0, -1.67, 0], [-0.09, 0, -1.72]]}, {"site": "O6", "mean": -2.23, "tensor": [[-2.0, 0, -0.09], [0, -1.95, 0], [-0.01, 0, -2.73]]}, {"site": "O7", "mean": -1.97, "tensor": [[-2.49, 0, -0.2], [0, -1.8, 0], [-0.18, 0, -1.62]]}], "infrared_active_frequencies_cm-1": [67, 72, 80, 86, 92, 97, 103, 114, 123, 130, 131, 137, 148, 149, 156, 165, 178, 184, 196, 205, 223, 229, 229, 234, 251, 260, 268, 277, 279, 291, 311, 333, 352, 391, 411, 449, 464, 511, 538, 587, 622, 653], "permittivity_that_each_adds": [0.04, 0.01, 0.37, 0.02, 0.17, 0.03, 0.05, 0.19, 0.03, 0.02, 0.74, 0.19, 0.13, 0.34, 0.29, 0.09, 0.28, 0.37, 0.0, 0.06, 0.08, 0.03, 0.12, 0.29, 0.13, 1.39, 1.08, 0.22, 0.0, 0.12, 0.89, 0.2, 0.08, 0.07, 0.04, 0.13, 0.01, 0.05, 0.09, 0.06, 0.06, 0.04], "other_optical_frequencies_cm-1": [69, 69, 82, 85, 91, 96, 103, 106, 120, 129, 130, 135, 141, 146, 150, 151, 159, 173, 182, 210, 232, 237, 249, 250, 253, 265, 269, 275, 297, 301, 328, 344, 388, 413, 426, 448, 453, 499, 540, 588, 627, 659], "highest_polar_longitudinal_frequency_cm-1": 676}, "structure": {"cell": {"a": 22.109, "b": 3.614, "c": 11.298, "beta": 98.62}, "sites": [["Sr", "2a", 0, 0, 0], ["Sr", "4i", 0.0096, 0, 0.3087], ["Sr", "4i", 0.1866, 0, 0.3977], ["Sr", "4i", 0.1862, 0, 0.7251], ["Sr", "4i", 0.1934, 0, 0.0703], ["Cu", "4i", 0.3933, 0, 0.1238], ["Zn", "4i", 0.3899, 0, 0.7972], ["Zn", "4i", 0.3975, 0, 0.4616], ["O", "4i", 0.0811, 0, 0.5906], ["O", "4i", 0.0936, 0, 0.1437], ["O", "4i", 0.2974, 0, 0.7689], ["O", "4i", 0.3033, 0, 0.4297], ["O", "4i", 0.3095, 0, 0.0986], ["O", "4i", 0.4114, 0, 0.6355], ["O", "4i", 0.4748, 0, 0.1497]], "relaxed_in": "r²SCAN", "starting_structure": "a measured one from the Crystallography Open Database"}, "ground_state": {"method": "r²SCAN", "program": "dft", "energy_above_hull_meV_per_atom": 2, "magnetic_order": "none"}, "notes_on_the_results": {"notes": ["Of the 8.60 that the ions add to the mean permittivity, 1.39 comes from the vibration at 260 cm⁻¹ (kinetic energy 90% O), 1.08 from that at 268 cm⁻¹ (77% O and 14% Zn) and 0.89 from that at 311 cm⁻¹ (81% O and 14% Zn). The lowest vibration that adds 0.1 or more is at 80 cm⁻¹ (62% Sr, 15% Cu, 12% Zn and 11% O), and adds 0.37. The polar vibrations' mean frequency, weighted by what each adds and taken over inverse squares, is 174 cm⁻¹.", "The lowest optical vibration's kinetic energy is 85% Sr and 11% O, and the highest one's 77% O and 22% Cu.", "The structure's symmetry forbids piezoelectricity."]}, "run_times": {"this_property": ["r²SCAN DFPT Γ-point phonons, permittivity and Born charges with their ground state (29 atoms, 40 k-points, further k-points of its own for the field's response): 3.1 min on 16 vCPUs (AMD EPYC)."]}}